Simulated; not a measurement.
{"formula": "Cs2TlPCl6", "space_group": "Fm-3m", "property": "spin–orbit splittings at the band edges", "method": {"name": "r²SCAN with spin–orbit coupling", "program": "dft", "known_error": "In our tests on 11 semiconductors with no atom heavier than tellurium, r²SCAN's split-off energies were typically 5% under the measured ones (in Carrier and Wei, arXiv:cond-mat/0403409), while its gaps are usually too narrow, and its spin splittings have had only one test against measurement (Sakano et al., arXiv:1205.3005)."}, "notes": ["The bands, and so the gap, were made self-consistent with spin–orbit coupling, with no atom moved.", "The crystal has an inversion, which with time reversal keeps every level twofold, so no band's spins are split.", "The remaining notes are on the crystal's structure and ground state.", "Without spin–orbit coupling, the gap in r²SCAN+rVV10 of a halide of Tl or Pb is typically about 10% too narrow.", "With spin–orbit coupling a gap in r²SCAN+rVV10 is usually too narrow, so it needn't be nearer the real one than the gap without."], "values": {"r²SCAN_gap_without_the_coupling_eV": 1.1, "r²SCAN_gap_with_the_coupling_eV": 0.69, "valence_top_at": "Γ", "conduction_bottom_at": "Γ", "valence_spin_splitting_meV": 0, "valence_spin_splitting_coefficient_α_eV_Å": 0, "conduction_split_off_energy_eV": 0.53, "conduction_spin_splitting_meV": 0, "conduction_spin_splitting_coefficient_α_eV_Å": 0}, "structure": {"cell": {"a": 10.714}, "sites": [["Cs", "8c", 0.25, 0.25, 0.25], ["Tl", "4a", 0, 0, 0], ["P", "4b", 0.5, 0.5, 0.5], ["Cl", "24e", 0.275, 0, 0]], "relaxed_in": "r²SCAN+rVV10", "starting_structure": "a calculated one from the Alexandria database"}, "ground_state": {"method": "r²SCAN+rVV10", "program": "dft", "energy_above_hull_meV_per_atom": 44, "magnetic_order": "none"}, "notes_on_the_results": {"notes": ["Without the coupling, the conduction edge at Γ is a threefold level. With it, the edge there is twofold, counting spins, and a fourfold level lies 525 meV higher, which is the split-off energy.", "Without the coupling, the valence edge isn't a threefold level that lies clear of the other bands, so it gets no split-off energy."]}, "run_times": {"this_property": ["r²SCAN single point, 2 runs (10 atoms): 3 s (3×3×3 k-mesh) and 6 s (5×5×5 k-mesh) on 4 vCPUs.", "r²SCAN single point with band energies, 2 runs (10 atoms, 3×3×3 k-mesh): 3 s (bands at 2 k-points) and 4 s (bands at 20 k-points) on 4 vCPUs (AMD EPYC).", "r²SCAN+SOC single point with band energies (10 atoms, 3×3×3 k-mesh, with a search for the band edges over many further k-points): 8 s on 16 vCPUs (Intel Xeon).", "Together these used 3.2 vCPU-minutes."]}}